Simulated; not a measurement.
{"formula": "YCoFeO5", "space_group": "P2_1/c", "property": "refractive index and optical absorption", "method": {"name": "r²SCAN+U by independent particles, moved to HSE06's gap, without excitons, local fields, phonons or spin–orbit coupling", "program": "dft", "known_error": "We have no test on magnets, and in our tests on 54 other crystals with direct gaps over 1.2 eV, it missed the refractive index measured below the gap by 3% on average."}, "notes": ["In a magnet one shift for all transitions is crude, and those within an ion's own shell, which colour many such crystals, are missing.", "The onsets share the error of HSE06's gap. In our tests on 44 magnetic insulators of 3d metals, HSE06 missed the measured gap, mostly an edge of absorption, by 0.7 eV on average, and was usually too wide.", "The remaining notes are on the crystal's structure and ground state.", "In our tests on oxides, the gap in r²SCAN with a U missed measured ones by 0.5 eV on average, and was about as often too wide as too narrow.", "r²SCAN+U can choose the wrong magnetic order, or give one to a crystal that really has none.", "With a U, an order of the d orbitals can distort a crystal far more than it really does."], "caution": "Some of these results are doubtful; see the notes after them.", "structure": {"cell": {"a": 5.674, "b": 7.24, "c": 8.473, "beta": 90.16}, "sites": [["Y", "4e", 0.0017, 0.1351, 0.1698], ["Co", "4e", 0.25, 0.501, 0.9998], ["Fe", "4e", 0.4994, 0.1116, 0.8539], ["O", "4e", 0.0054, 0.1583, 0.4438], ["O", "4e", 0.241, 0.1031, 0.7027], ["O", "4e", 0.2434, 0.6036, 0.7985], ["O", "4e", 0.2664, 0.5005, 0.5002], ["O", "4e", 0.4954, 0.6478, 0.0663]], "relaxed_in": "r²SCAN+U (U = 2.3 eV on Co and 2.5 eV on Fe)", "starting_structure": "a guess, made by putting other elements into another crystal's structure, and relaxing or resizing it with learned potentials"}, "values": {"refractive_index_at_long_wavelengths": 2.5, "electronic_permittivity": 6.26, "refractive_index_at_589_nm": 2.99, "refractive_index_at_589_nm_by_polarisation": {"along b": 2.61, "at 3° from a": 2.78, "nearly perpendicular to the ab plane": 3.5}, "birefringence_at_long_wavelengths": 0.31, "birefringence_at_589_nm": 0.894, "abbe_number": null, "onset_of_direct_absorption_at_1_per_μm_eV": 2.12, "onset_above_band_gap_eV": 0.21, "onset_of_direct_absorption_at_10_per_μm_eV": 2.77, "direct_absorption_at_589_nm_per_μm": 0.71, "efficiency_of_an_ideal_solar_cell_0.5_μm_thick_by_direct_absorption_percent": 18.7}, "ground_state": {"method": "r²SCAN+U", "program": "dft", "energy_above_hull_meV_per_atom": 8, "magnetic_order": "antiferromagnetic"}, "notes_on_the_results": {"notes": ["Those differ slightly, which adds to the error of any difference between the runs, and can by itself fail a check.", "Every transition is moved up by 0.89 eV, which makes the least direct gap 1.91 eV, as in HSE06. That is also its band gap.", "The transition across r²SCAN+U's least direct gap is forbidden or nearly so: its Kane energy 2|p|²/m is under 0.01 eV. The first transition at that point whose mean Kane energy is 1 eV or more lies 1.90 eV higher.", "Some polarisation reaches 1 per μm at 2.09 eV, and at 2.20 eV all of them do, a spread of 0.11 eV. The first polarisation lies nearly perpendicular to the ab plane and the last along b, 90° apart.", "Up to 9 eV, the mean ε₂, smoothed by 0.1 eV, has peaks of 2.2 at 2.4 eV and 6.2 at 3.9 eV.", "Light of 589 nm lies above the direct gap, so the index there is the real part of a complex one, which we haven't tested and which can change fast with the wavelength. The mean index rises by 0.0363 from 656 to 486 nm, for an Abbe number of 55.0, which doesn't count, since the crystal absorbs at or near those wavelengths.", "Sunlight (AM1.5G) offers 16.7 mA/cm² above the band gap of 1.91 eV, of which a film 500 nm thick on a mirror, with no reflection at its front, absorbs 12.7. With only the radiative loss of a perfect absorber with that gap, a film's efficiency would be 18.7%.", "The remaining notes are on the crystal's structure and ground state.", "The crystal's structure is within 0.1 Å of space group Pbam.", "The crystal's relaxation began in space group Pbam with 32 atoms in the primitive cell, and didn't keep that symmetry."]}, "run_times": {"this_property": ["HSE06 single point with band energies (64 atoms, 8 k-points, bands at 6 k-points, spin-polarised): 95 min on 32 vCPUs (AMD EPYC).", "PBEsol+U single point, 2 runs (64 atoms, 4 k-points, spin-polarised): 24 to 45 s each on 4 vCPUs (AMD EPYC).", "PBEsol+U search for the lowest filling of the orbitals (64 atoms, 4 k-points, spin-polarised, light settings): 5.4 min on 16 vCPUs (AMD EPYC).", "HSE06 single point with band energies (64 atoms, 8 k-points, bands at 6 k-points, spin-polarised): 2.5 min on 32 vCPUs (AMD EPYC).", "r²SCAN+U single point with independent-particle optics (64 atoms, 64 k-points, 579 bands, k·p interpolation between the k-points, spin-polarised): 7.9 min on 16 vCPUs (AMD EPYC).", "r²SCAN+U single point with independent-particle optics (64 atoms, 64 k-points, 1 k-point for the optics, 198 empty bands, spin-polarised): 9.2 min on 16 vCPUs (AMD EPYC).", "Together these used 58 vCPU-hours."]}}